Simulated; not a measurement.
{"formula": "CaMgF4", "space_group": "C2/c", "property": "orbital make-up of the electronic states", "method": {"name": "r²SCAN, with Löwdin's projections of the states", "program": "our DFT code", "known_error": "In our tests on 61 crystals, our DFT code and VASP agreed within 0.05 eV on a centre and 1 point on a share nine times in ten, but another choice of orbitals often changes a share by 10 to 60% of itself, and typically moves a centre by 0.1 eV, or by 0.3 for an early metal's d and 0.7 for a metal's p."}, "notes": ["Our DFT code projects the states on free atoms' orbitals, made orthogonal by Löwdin's method, and our own script averages over energy, so counts and shares are approximate.", "A shell's centre is the mean energy of the middle 80% of its filled states, over all its element's atoms, and its marks are the means around their 10% and 90% points. Its count includes its share of the bonds, so a formally empty shell has one too.", "What a shell has below the lowest energy that is counted, as in the 2s bands of N, O and F, is left out, so its count can be short.", "Energies are from the valence-band top, and states are counted down to −12 eV. A shell may have gaps between its marks, so its centre is a mean and needn't be a level. Weight in a distant band can pull a mark far out, and the centre too.", "The shares of the highest filled and the lowest empty state are means over any states that are degenerate with them. Those within 0.3 eV can differ, since a flatter band nearby can outweigh that state.", "The empty d shell of Ca is projected on for the shares, and not for the counts.", "The d shell of Ca is wide enough to take in part of the neighbours' states, so its weight in the filled states can be too high.", "The remaining notes are on the crystal's structure and ground state.", "The gap of a halide in r²SCAN is typically 25 to 35% too narrow, by our tests."], "caution": "Some of these results are doubtful; see the notes after them.", "structure": {"cell": {"a": 6.907, "b": 10.84, "c": 5.081, "beta": 129.5}, "sites": [["Ca", "4e", 0, 0.1375, 0.25], ["Mg", "4e", 0, 0.5882, 0.25], ["F", "8f", 0.1494, 0.2907, 0.6493], ["F", "8f", 0.238, 0.4711, 0.2339]], "relaxed_in": "r²SCAN", "starting_structure": "a calculated one from the Alexandria database"}, "values": {"filled_shells": {"F 2p": {"electrons_per_atom": 5.8, "centre_eV": -1.35, "lower_mark_eV": -2.7, "upper_mark_eV": -0.3}}, "shares_within_0.3_eV_of_the_valence_band_top_percent": {"F 2p": 99, "Ca 3d": 1, "the rest": 1}, "shares_within_0.3_eV_of_the_conduction_band_bottom_percent": {"Ca 3d": 5, "F 2p": 2, "the rest": 93}, "shares_of_the_highest_filled_state_percent": {"F 2p": 100}, "shares_of_the_lowest_empty_state_percent": {"Ca 3d": 4, "F 2p": 1, "the rest": 95}}, "ground_state": {"method": "r²SCAN", "program": "our DFT code", "energy_above_hull_meV_per_atom": 36, "magnetic_order": "none"}, "notes_on_the_results": {"notes": ["The rest of the states lies in shells that aren't named, such as most elements' outer s, or in no orbital, as between the atoms. At the conduction-band bottom it is so large that the named shells are a poor description. Most metals' empty p shells aren't projected on, so their neighbours' counts and shares take in part of that weight.", "The remaining notes are on the crystal's structure and ground state.", "Learned potentials relaxed some other structures of this formula and put them higher, and DFT didn't calculate them, so one may still be lower."]}, "run_times": {"this_property": ["Our DFT code, r²SCAN single point with density of states, 2 runs (12 atoms, 6×6×6 k-mesh, 12×12×12 k-mesh for the density of states): 16 to 21 s each on 16 vCPUs (AMD EPYC).", "Of these, the runs added for the analysis of the shells (methods run: r²SCAN) used 5.6 vCPU-minutes.", "Of these, the runs added for the analysis of the band edges (methods run: r²SCAN) used 4.3 vCPU-minutes.", "A calculation may also rest on runs that weren't added for it."]}}